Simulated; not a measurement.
{"series": "Mo(CH2CHCH2)(CO)* → Mo(CO)* + CH2CHCH2*, on the clean faces of conductors", "what_changes": "the face", "about": "These values are gathered from the members' own records, and the series may have further members that aren't given here. A pair of members is compared in the methods that have both. The methods disagree on it if two put it in opposite orders, each by more than any stated margin, and it's otherwise too close to tell if one is within that margin. Signs are counted likewise. A percentage is null where the mean size is within the margin. Agreement between methods doesn't show that they're right.", "quantities": [{"quantity": "the reaction's energy, in eV", "methods_and_checks": ["Plane-wave PAW DFT. rev-vdW-DF2 made the structures and vibrations, from starts that learned potentials proposed, and r²SCAN+rVV10, optB88-vdW and RPBE are single points on those structures. optB88-vdW is close kin to rev-vdW-DF2, so their agreement shows little, and RPBE has no dispersion, so it binds large fragments too weakly. A star marks what is adsorbed. Each fragment is alone in its cell on a clean face, where a film that grows is crowded and rough. Energies are electronic, with no zero-point energy unless they say so. Against 9 binding energies of H, O and small molecules on Ru, Rh and Ir, derived from measurements, the mean absolute error was 0.33 eV (29% of the mean size) in rev-vdW-DF2, 0.49 (43%) in r²SCAN+rVV10, 0.33 (29%) in optB88-vdW and 0.29 (25%) in RPBE. In rev-vdW-DF2, all of them were too strong. RPBE's error is mostly that of NH₃ and two alkanes, which it binds too weakly or not at all. In rev-vdW-DF2, 7 differences between them of over 0.2 eV (0.61 on average) were 25% off, and 100% had the right sign. So rev-vdW-DF2 missed our pass mark (0.2 eV and 25%, with differences under 50% off and 85% right in sign). Trends between faces are barely tested. No measured case had a halogen, a precursor or a large ligand, or was on Mo or a compound. In all 26 whole reactions that were checked against tabulated enthalpies (of metal halides, carbonyls and RuO₄), all four methods put the way from the gaseous precursor to the film too far uphill, by a mean 1.6 to 1.9 eV a molecule (47% to 57% of the mean size). Their spread doesn't show this error, and how it's shared among the steps is unknown."], "members": [{"member": "Mo(110)", "rev-vdW-DF2": 0.24, "r²SCAN+rVV10": 0.28, "optB88-vdW": 0.28, "RPBE": 0.35}, {"member": "Mo(111)", "rev-vdW-DF2": 0.43, "r²SCAN+rVV10": 0.4, "optB88-vdW": 0.37, "RPBE": 0.41}, {"member": "Mo(321)", "rev-vdW-DF2": 0.13, "r²SCAN+rVV10": 0.14, "optB88-vdW": 0.14, "RPBE": 0.15}], "agreement": {"margin": 0.05, "all methods but RPBE": {"on_each_member's_sign": {"agree": 3, "disagree": 0}, "on_each_pair's_order": {"agree": 3, "disagree": 0}}, "all methods": {"on_each_member's_sign": {"agree": 3, "disagree": 0}, "on_each_pair's_order": {"agree": 3, "disagree": 0}}, "r²SCAN+rVV10 against rev-vdW-DF2": {"on_each_member's_sign": {"agree": 3, "disagree": 0}, "on_each_pair's_order": {"agree": 3, "disagree": 0}, "mean_difference": 0.00667, "mean_absolute_difference_as_percent_of_the_mean_size": 10.0, "mean_absolute_difference_in_changes_between_members_as_percent_of_their_mean_size": 23.3}, "optB88-vdW against rev-vdW-DF2": {"on_each_member's_sign": {"agree": 3, "disagree": 0}, "on_each_pair's_order": {"agree": 3, "disagree": 0}, "mean_difference": -0.00333, "mean_absolute_difference_as_percent_of_the_mean_size": 13.8, "mean_absolute_difference_in_changes_between_members_as_percent_of_their_mean_size": 33.3}, "RPBE against rev-vdW-DF2": {"on_each_member's_sign": {"agree": 3, "disagree": 0}, "on_each_pair's_order": {"agree": 3, "disagree": 0}, "mean_difference": 0.0367, "mean_absolute_difference_as_percent_of_the_mean_size": 18.8, "mean_absolute_difference_in_changes_between_members_as_percent_of_their_mean_size": 43.3}}}, {"quantity": "the barrier, as the rise from the reactants to the highest of them, the top and the products, in eV", "methods_and_checks": ["Plane-wave PAW DFT. rev-vdW-DF2 made the structures and vibrations, from starts that learned potentials proposed, and r²SCAN+rVV10, optB88-vdW and RPBE are single points on those structures. optB88-vdW is close kin to rev-vdW-DF2, so their agreement shows little, and RPBE has no dispersion, so it binds large fragments too weakly. A star marks what is adsorbed. Each fragment is alone in its cell on a clean face, where a film that grows is crowded and rough. Energies are electronic, with no zero-point energy unless they say so. Against 15 barriers of small molecules on Ru, Rh, Ir and NiAl, derived from measurements (three are those of functionals that match molecular beams, one of them RPBE), the mean absolute error was 0.41 eV (46% of the mean size) in rev-vdW-DF2, 0.50 (55%) in r²SCAN+rVV10, 0.35 (39%) in optB88-vdW and 0.16 (18%) in RPBE. On average rev-vdW-DF2 put the 7 from the gas 0.56 eV (77%) too low, the 5 splittings on the surface 0.29 eV (31%) too low and the 3 recombinations 0.28 eV (22%) too high. In rev-vdW-DF2, 29 differences between them of over 0.2 eV (0.87 on average) were 58% off, and 86% had the right sign. So rev-vdW-DF2 missed our pass mark (0.2 eV and 25%, with differences under 50% off and 85% right in sign). RPBE met it. Trends between faces are barely tested. No measured case had a halogen, a precursor or a large ligand, or was on Mo or a silicide. In all 26 whole reactions that were checked against tabulated enthalpies (of metal halides, carbonyls and RuO₄), all four methods put the way from the gaseous precursor to the film too far uphill, by a mean 1.6 to 1.9 eV a molecule (47% to 57% of the mean size). Their spread doesn't show this error, and how it's shared among the steps is unknown."], "members": [{"member": "Mo(110)", "rev-vdW-DF2": 0.62, "r²SCAN+rVV10": 0.68, "optB88-vdW": 0.61, "RPBE": 0.76}, {"member": "Mo(111)", "note": "On a rigid slab the saddle has no imaginary mode, so its lowest one is left out of the rates.", "rev-vdW-DF2": 0.67, "r²SCAN+rVV10": 0.66, "optB88-vdW": 0.67, "RPBE": 0.82}, {"member": "Mo(321)", "rev-vdW-DF2": 0.57, "r²SCAN+rVV10": 0.59, "optB88-vdW": 0.64, "RPBE": 0.75}], "agreement": {"margin": 0.05, "all methods but RPBE": {"on_each_member's_sign": {"agree": 3, "disagree": 0}, "on_each_pair's_order": {"agree": 0, "disagree": 0, "too_close_to_tell": 3}}, "all methods": {"on_each_member's_sign": {"agree": 3, "disagree": 0}, "on_each_pair's_order": {"agree": 0, "disagree": 0, "too_close_to_tell": 3}}, "r²SCAN+rVV10 against rev-vdW-DF2": {"on_each_member's_sign": {"agree": 3, "disagree": 0}, "on_each_pair's_order": {"agree": 1, "disagree": 0, "too_close_to_tell": 2}, "mean_difference": 0.0233, "mean_absolute_difference_as_percent_of_the_mean_size": 4.8, "mean_absolute_difference_in_changes_between_members_as_percent_of_their_mean_size": 70.0}, "optB88-vdW against rev-vdW-DF2": {"on_each_member's_sign": {"agree": 3, "disagree": 0}, "on_each_pair's_order": {"agree": 0, "disagree": 0, "too_close_to_tell": 3}, "mean_difference": 0.02, "mean_absolute_difference_as_percent_of_the_mean_size": 4.3, "mean_absolute_difference_in_changes_between_members_as_percent_of_their_mean_size": 80.0}, "RPBE against rev-vdW-DF2": {"on_each_member's_sign": {"agree": 3, "disagree": 0}, "on_each_pair's_order": {"agree": 1, "disagree": 0, "too_close_to_tell": 2}, "mean_difference": 0.157, "mean_absolute_difference_as_percent_of_the_mean_size": 25.3, "mean_absolute_difference_in_changes_between_members_as_percent_of_their_mean_size": 40.0}}}]}